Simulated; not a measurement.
{"formula": "Ta4C2N", "space_group": "R-3m", "property": "Bader charges", "method": {"name": "r²SCAN, with Bader's analysis of the density", "program": "our DFT code", "known_error": "In our tests on over 100 crystals, our DFT code's and VASP's mean charges of an element differed by 0.01 e in the median, and by about 0.3 e at most, in perchlorates, where our DFT code's match a calculation with all the electrons."}, "notes": ["Sites are numbered by element in the order of the structure's list, and are given only where an element's atoms differ by 0.05 e or more.", "A Bader charge is not an oxidation state: in a salt it's usually smaller, and in an alloy it also counts how the atoms share the space.", "Our own script averages the atoms' charges, and gives any maximum of the density on a bond between two like atoms of a non-metal or metalloid to those atoms.", "Electrons between the atoms, as in an electride, count as an atom's unless the density has a maximum there.", "The values leave out spin–orbit coupling."], "values": {"mean_charges_e": {"Ta": 1.49, "C": -2.07, "N": -1.84}, "charges_of_unlike_sites_e": {"Ta1": 1.03, "Ta2": 1.96}, "mean_basin_volumes_Å3": {"Ta": 13.1, "C": 10.9, "N": 11.2}}, "structure": {"cell": {"a": 3.136, "c": 30.107}, "sites": [["Ta", "6c", 0, 0, 0.125], ["Ta", "6c", 0, 0, 0.2878], ["C", "6c", 0, 0, 0.4193], ["N", "3a", 0, 0, 0]], "relaxed_in": "r²SCAN", "starting_structure": "a calculated one from the Alexandria database"}, "ground_state": {"method": "r²SCAN", "program": "our DFT code", "energy_above_hull_meV_per_atom": 79, "magnetic_order": "none"}, "run_times": {"this_property": ["Our DFT code, r²SCAN single point with Bader charges (7 atoms, 1,024 k-points): 13 s on 4 vCPUs (AMD EPYC)."]}}